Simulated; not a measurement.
{"formula": "WNiP8", "space_group": "P-31c", "property": "electric field gradients and quadrupole couplings", "method": {"name": "r²SCAN", "program": "our DFT code", "known_error": "In our tests on 74 crystals, 83 quadrupole couplings of various elements lay typically 10% from the measured ones, and within 25% four times in five, though small ones can be far off."}, "notes": ["The gradients are for atoms at rest. Vzz is the tensor's principal value of largest size. A coupling is the size of eQVzz/h, for the isotope's tabulated quadrupole moment Q (Stone, IAEA, INDC(NDS)-0833, 2021). A site's number counts its element's sites in the structure's order.", "Spin–orbit coupling is left out, which can move the gradients at and beside W. In our tests it moved some heavy elements' by next to nothing, and Bi's in Bi₂Se₃ by over half.", "The gradient at Ni is less sure than the known error says. In our repeats of gradients over 0.3 × 10²¹ V/m² that passed our other checks, our DFT code's and VASP's sizes differed by over a quarter at 17 of 48 sites of Ni and 12 of 44 of Ir, against 4% of all others.", "We haven't compared a gradient at W with measurement, so the known error doesn't cover it."], "caution": "Some of these results are doubtful; see the notes after them.", "structure": {"cell": {"a": 6.231, "c": 8.758}, "sites": [["W", "2c", "1/3", "2/3", 0.25], ["Ni", "2b", 0, 0, 0], ["P", "4f", "1/3", "2/3", 0.5369], ["P", "12i", 0.0451, 0.3204, 0.6532]], "relaxed_in": "r²SCAN", "starting_structure": "a calculated one from the Materials Project"}, "values": {"sites": {"W": {"Vzz_1e21_V_per_m2": 3.28, "asymmetry": 0.0}, "Ni": {"Vzz_1e21_V_per_m2": -0.31, "asymmetry": 0.0, "Vzz_axis": "along c", "isotope": "61Ni", "quadrupole_coupling_size_MHz": 1.21, "highest_NQR_line_MHz": 0.603}, "P1": {"Vzz_1e21_V_per_m2": -4.96, "asymmetry": 0.0}, "P2": {"Vzz_1e21_V_per_m2": -5.19, "asymmetry": 0.92}}}, "ground_state": {"method": "r²SCAN", "program": "our DFT code", "energy_above_hull_meV_per_atom": 15, "magnetic_order": "none"}, "notes_on_the_results": {"notes": ["By Löwdin's projections, Ni's d orbitals hold 8.74 electrons, and dxy + dx²−y² − (dxz + dyz)/2 − dz² is −0.01, with z along the axis of Vzz. These counts move charge from anions to cations, so they compare only between sites with like neighbours, and to about 0.03 electron. A positive imbalance makes Vzz more positive, but uneven p orbitals, which aren't counted, often outweigh it.", "At W, P1 and P2, a coarser mesh of k-points may change the gradient by up to a quarter, or by 0.04 × 10²¹ V/m² where it is small.", "Where the asymmetry is near 1, Vzz's sign and axis say little."]}, "run_times": {"this_property": ["Our DFT code, r²SCAN single point with electric field gradients, 2 runs (20 atoms): 10 s (384 k-points) and 13 s (648 k-points) on 16 vCPUs (AMD EPYC).", "Our DFT code, r²SCAN single point (20 atoms, 384 k-points): 13 s on 16 vCPUs (AMD EPYC).", "Together these used 9.6 vCPU-minutes."]}}